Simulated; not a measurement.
{"formula": "BaSnP2", "space_group": "I-42d", "property": "band gap", "method": {"name": "HSE06, without phonons or spin–orbit coupling, but for the values that name the coupling", "program": "dft", "known_error": "In our tests on 150 semiconductors to which it gave 1 to 4 eV, HSE06 missed the measured gap by 0.3 eV on average, and was up to about 1 eV too narrow in ionic ones."}, "notes": ["HSE06's band edges were sought on its k-mesh, at points where the ground state's bands lie at or near their edges, and where its own levels pointed to a narrower gap. So a place that symmetry doesn't fix is usually taken from those bands, and is only rough.", "The change that spin–orbit coupling makes to the gap is from HSE06 made self-consistent with it.", "Coordinates of k are in the reciprocal axes of the conventional cell."], "structure": {"cell": {"a": 7.451, "c": 8.282}, "sites": [["Ba", "4a", 0, 0, 0], ["Sn", "4b", 0, 0, 0.5], ["P", "8d", 0.3235, 0.25, 0.125]], "relaxed_in": "r²SCAN+rVV10", "starting_structure": "a calculated one from the Alexandria database"}, "values": {"band_gap_eV": 1.42, "gap_type": "indirect", "valence_top_at": "Γ", "conduction_bottom_at": "near k = (0.63, 0, 0)", "least_direct_gap_eV": 1.67, "least_direct_gap_at": "Γ", "band_gap_with_spin_orbit_eV": 1.42, "least_direct_gap_with_spin_orbit_eV": 1.67}, "ground_state": {"method": "r²SCAN+rVV10", "program": "dft", "energy_above_hull_meV_per_atom": 66, "band_gap_eV": 1.07, "band_gap_with_spin_orbit_eV": 1.07, "magnetic_order": "none"}, "run_times": {"this_property": ["HSE06 single point with band energies, 2 runs (8 atoms): 8 s (16 k-points, bands at 1 k-point) and 20 s (4×4×4 k-mesh, bands at 2 k-points) on 16 vCPUs (AMD EPYC).", "HSE06+SOC single point with band energies (8 atoms, 16 k-points, bands at 1 k-point): 34 s on 16 vCPUs (AMD EPYC).", "Together these used 17 vCPU-minutes."]}}